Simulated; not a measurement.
{"formula": "TbPtSn", "space_group": "P-62m", "property": "Bader charges", "method": {"name": "r²SCAN, with Bader's analysis of the density", "program": "our DFT code", "known_error": "In our tests on ten compounds of lanthanides with 4f in the core, our DFT code's charge on the lanthanide was 0.03 to 0.08 e higher than VASP's, and no other element's differed by more."}, "notes": ["Sites are numbered by element in the order of the structure's list, and are given only where an element's atoms differ by 0.05 e or more.", "A Bader charge is not an oxidation state: in a salt it's usually smaller, and in an alloy it also counts how the atoms share the space.", "Our own script averages the atoms' charges, and gives any maximum of the density on a bond between two like atoms of a non-metal or metalloid to those atoms.", "Electrons between the atoms, as in an electride, count as an atom's unless the density has a maximum there.", "The values leave out spin–orbit coupling.", "The remaining notes are on the crystal's structure and ground state.", "Tb is calculated as trivalent, with its 4f electrons held in the core, so their moment and levels are left out. Its PAW file is pslibrary's, regenerated with an added f projector that was set by agreement with VASP.", "The ground state's values with spin–orbit coupling are our DFT code's without it, plus the changes that VASP finds in r²SCAN, since our DFT code can't add it with our PAW files that hold 4f electrons in the core."], "values": {"mean_charges_e": {"Tb": 1.63, "Pt": -1.7, "Sn": 0.07}, "charges_of_unlike_sites_e": {"Pt1": -1.56, "Pt2": -1.77}, "mean_basin_volumes_Å3": {"Tb": 16.7, "Pt": 26.3, "Sn": 22.1}}, "structure": {"cell": {"a": 7.485, "c": 4.023}, "sites": [["Tb", "3f", 0.4062, 0, 0], ["Pt", "1a", 0, 0, 0], ["Pt", "2d", "1/3", "2/3", 0.5], ["Sn", "3g", 0.7421, 0, 0.5]], "relaxed_in": "r²SCAN", "starting_structure": "a calculated one from the Materials Project"}, "ground_state": {"method": "r²SCAN", "program": "our DFT code", "energy_above_hull_meV_per_atom": 0, "magnetic_order_without_4f_moments": "none"}, "run_times": {"this_property": ["Our DFT code, r²SCAN single point with Bader charges (9 atoms, 588 k-points): 41 s on 4 vCPUs (AMD EPYC)."]}}